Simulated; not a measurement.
{"formula": "BiSc6Se3S2", "space_group": "C2/m", "property": "orbital make-up of the electronic states", "method": {"name": "r²SCAN, with Löwdin's projections of the states", "program": "our DFT code", "known_error": "In our tests on 61 crystals, our DFT code and VASP agreed within 0.05 eV on a centre and 1 point on a share nine times in ten, but another choice of orbitals often changes a share by 10 to 60% of itself, and typically moves a centre by 0.1 eV, or by 0.3 for an early metal's d and 0.7 for a metal's p."}, "notes": ["Our DFT code projects the states on free atoms' orbitals, made orthogonal by Löwdin's method, and our own script averages over energy, so counts and shares are approximate.", "A shell's centre is the mean energy of the middle 80% of its filled states, over all its element's atoms, and its marks are the means around their 10% and 90% points. Its count includes its share of the bonds, so a formally empty shell has one too.", "Energies are from the Fermi level, and states are counted down to −17 eV. A shell may have gaps between its marks, so its centre is a mean and needn't be a level. Weight in a distant band can pull a mark far out, and the centre too.", "Densities of states are of both spins, and are converged to about 5%, except beside narrow peaks and in dips. Those at the Fermi level are averaged over about 0.1 eV, so beside a steep edge they take in its tail.", "The rest of the states lies in shells that aren't named, such as most elements' outer s, or in no orbital, as between the atoms. Most metals' empty p shells aren't projected on, so their neighbours' counts and shares take in part of that weight.", "The d shell of Sc is wide enough to take in part of the neighbours' states, so its weight in the filled states and at the Fermi level can be too high.", "These states are calculated without spin–orbit coupling, which would split Bi 6p and Se 4p."], "values": {"filled_shells": {"Bi 6s": {"electrons_per_atom": 1.6, "centre_eV": -11.8, "lower_mark_eV": -12.1, "upper_mark_eV": -10.5}, "Bi 6p": {"electrons_per_atom": 4.0, "centre_eV": -3.04, "lower_mark_eV": -5.6, "upper_mark_eV": -1.7}, "Sc 3d": {"electrons_per_atom": 1.9, "centre_eV": -3.16, "lower_mark_eV": null, "upper_mark_eV": -0.3}, "Se 4p": {"electrons_per_atom": 4.8, "centre_eV": -4.91, "lower_mark_eV": -6.4, "upper_mark_eV": -3.5}, "S 3p": {"electrons_per_atom": 4.7, "centre_eV": -5.82, "lower_mark_eV": -6.8, "upper_mark_eV": -4.7}}, "states_at_the_fermi_level_per_eV_per_atom": 0.47, "mean_states_per_eV_per_atom_in_ranges_from_the_fermi_level": {"−1.5 to 0 eV": 0.29, "−0.3 to 0 eV": 0.38, "0 to 0.3 eV": 0.6, "0 to 1.5 eV": 1.1}, "shares_at_the_fermi_level_percent": {"Sc 3d": 87, "Se 4p": 3, "Bi 6p": 2, "S 3p": 1, "the rest": 7}, "states_at_the_fermi_level_per_eV_per_atom_of_its_element": {"Bi 6s": 0.004, "Bi 6p": 0.099, "Sc 3d": 0.81, "Se 4p": 0.054, "S 3p": 0.034}}, "structure": {"cell": {"a": 16.896, "b": 3.87, "c": 7.784, "beta": 103.54}, "sites": [["Bi", "2a", 0, 0, 0], ["Sc", "4i", 0.1743, 0, 0.5705], ["Sc", "4i", 0.1763, 0, 0.1209], ["Sc", "4i", 0.4877, 0, 0.7247], ["Se", "2c", 0, 0, 0.5], ["Se", "4i", 0.3375, 0, 0.1658], ["S", "4i", 0.3307, 0, 0.6586]], "relaxed_in": "r²SCAN", "starting_structure": "a calculated one from the Alexandria database"}, "ground_state": {"method": "r²SCAN", "program": "our DFT code", "energy_above_hull_meV_per_atom": 90, "magnetic_order": "none"}, "notes_on_the_results": {"notes": ["Part of Sc 3d lies far down, among the s bands, which pull its lower mark down to −8.8 eV, so that isn't given as a value.", "Within 1.5 eV of the Fermi level the density of states, per eV and atom and averaged over about 0.1 eV, is highest (2.20) at the upper end of that range. Within 1.5 eV of the Fermi level it is lowest (0.13) at the lower end of that range."]}, "run_times": {"this_property": ["Our DFT code, r²SCAN single point with density of states (12 atoms, 500 k-points, 2,601-point k-mesh for the density of states): 57 s on 16 vCPUs (AMD EPYC)."]}}